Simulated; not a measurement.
{"formula": "Rb2SrZn3F12", "space_group": "R-3m", "property": "band gap", "method": {"name": "HSE06, without phonons or spin–orbit coupling", "program": "dft", "known_error": "In our tests HSE06 and r²SCAN disagreed on which magnets are half-metals, as on Co₂MnSi and Co₂FeSi, and we have no test of one spin's gap against measurement."}, "notes": ["HSE06 exaggerates a metal's splitting of the spins, and can make a half-metal of one that really has no such gap, or no moments.", "The calculation keeps the crystal's symmetry, so it could miss a gap that needs orbitals or charges to order, or atoms to pair.", "The remaining notes are on the crystal's structure and ground state.", "Without a U, r²SCAN can turn an insulating oxide or halide with moments into a metal.", "r²SCAN can give a metal moments that are too large, or that the real one lacks, and can choose the wrong order."], "caution": "The crystal's structure or ground state is in some doubt; see the notes after the results.", "structure": {"cell": {"a": 7.513, "c": 16.692}, "sites": [["Rb", "6c", 0, 0, 0.3917], ["Sr", "3a", 0, 0, 0], ["Zn", "9d", 0.5, 0, 0.5], ["F", "18h", 0.1258, 0.8742, 0.1491], ["F", "18h", 0.1528, 0.8472, 0.7211]], "relaxed_in": "r²SCAN", "starting_structure": "a calculated one from the Alexandria database"}, "values": {"band_gap_eV": 0.0, "gap_of_one_spin_eV": 8.0, "sizes_of_the_largest_moments_within_atomic_spheres_μB": {"Zn": 0.21, "F": 0.16}}, "ground_state": {"method": "r²SCAN", "program": "dft", "energy_above_hull_meV_per_atom": 19, "band_gap_eV": 0.0, "magnetic_order": "ferromagnetic", "kind_of_order_is_decided_in_this_method": false}, "notes_on_the_results": {"notes": ["The bands touch, cross or nearly do, so any gap is under 0.05 eV.", "The band edges aren't followed once the gap has closed, so how far the bands overlap or have crossed is unknown.", "It is a half-metal in HSE06: the majority spin has a gap of 8.00 eV, with the Fermi level about 1.0 eV above the gap's lower edge.", "In r²SCAN it is a half-metal too.", "The remaining notes are on the crystal's structure and ground state.", "The magnetic order is undecided, since the lowest states are too close to rank with confidence.", "The ground state's Fermi level lies about 0.3 eV below a gap of about 5.9 eV, with 2 holes between them for every 18 atoms."]}, "run_times": {"this_property": ["HSE06 single point with band energies (18 atoms, 4×4×4 k-mesh, bands at 3 k-points, spin-polarised): 90 s on 16 vCPUs (Intel Xeon)."]}}